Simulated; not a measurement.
{"formula": "Ba5As2O2", "space_group": "Fmmm", "property": "relaxed structure and formation energy", "method": {"name": "r²SCAN+rVV10", "program": "dft"}, "notes": ["A learned potential took the relaxation's first steps, and DFT finished it. No distortion of lower symmetry was looked for, except any that an order of spins or orbitals brings, so the crystal may be unstable against one.", "The hull is built from a list of measured and predicted phases of these elements, in the same method. Most of those were relaxed by a learned potential and then loosely by DFT, which in a few left the potential's cell as it was.", "A label such as Ba1 counts that element's sites, in the structure's order.", "The formation energy is relative to bcc Ba, grey As and O₂ molecules."], "caution": "Some of these results are doubtful; see the notes after them.", "values": {"formation_energy_eV_per_atom": -2.003, "energy_above_hull_meV_per_atom": 31, "cohesive_energy_eV_per_atom": 4.55, "band_gap_eV": 0.9, "gap_is_direct": false, "least_direct_gap_eV": 0.96, "density_g_per_cm3": 5.02, "volume_Å3_per_atom": 31.94, "magnetic_order": "none", "dimensions_of_bonding": 3, "is_polar": false, "nearest_neighbours_Å": {"Ba–O": 2.55, "Ba–As": 3.21}, "neighbours": {"Ba1 and Ba3": "2 O at 2.59 to 2.61 Å (169 to 180° apart) and 4 As at 3.44 to 3.52 Å [BaO₂As₄ octahedron, angles 82 to 108°]", "Ba2": "2 O at 2.56 Å (89° apart) and 2 As at 3.21 Å [BaO₂As₂, with angles of 89, 102 and 146°]", "Ba4": "2 O at 2.55 and 3.03 Å (151° apart), 4 As (2 at 3.45 and 2 at 4.03 Å) and 6 Ba at 3.96 to 4.10 Å [BaO₂As₄ octahedron, uneven bonds, angles 76 to 118°]", "As": "9 Ba (7 at 3.21 to 3.52 and 2 at 4.03 Å)", "O1": "6 Ba (2 at 2.59, 2 at 2.61 and 2 at 3.03 Å)", "O2": "4 Ba (2 at 2.55 and 2 at 2.56 Å)"}, "shortest_distances_of_other_pairs_Å": {"Ba–Ba": 3.65}, "lowest_mixture_of_other_formulas": [{"formula": "Ba4As2O", "space_group": "I4mm", "share_of_atoms": 0.778, "formation_energy_eV_per_atom": -1.807, "structure_is_by_analogy": true}, {"formula": "BaO", "space_group": "Fm-3m", "share_of_atoms": 0.222, "formation_energy_eV_per_atom": -2.831, "structure_is_from": "the Materials Project"}], "energy_above_that_mixture_meV_per_atom": 31}, "structure": {"cell": {"a": 10.303, "b": 10.439, "c": 21.381}, "sites": [["Ba", "8f", 0.25, 0.25, 0.25], ["Ba", "8h", 0, 0.1749, 0], ["Ba", "8i", 0, 0, 0.2383], ["Ba", "16n", 0.2251, 0, 0.3911], ["As", "16m", 0, 0.2343, 0.3565], ["O", "8d", 0.25, 0, 0.25], ["O", "8g", 0.1747, 0, 0]], "relaxed_in": "r²SCAN+rVV10", "before_relaxation": {"source": "a calculated one from the Alexandria database", "space_group": "Fmmm", "cell": {"a": 10.549, "b": 10.707, "c": 21.38}, "sites": [["Ba", "8f", 0.25, 0.25, 0.25], ["Ba", "8h", 0, 0.1717, 0], ["Ba", "8i", 0, 0, 0.2359], ["Ba", "16n", 0.2174, 0, 0.3916], ["As", "16m", 0, 0.2293, 0.3563], ["O", "8d", 0.25, 0, 0.25], ["O", "8g", 0.1739, 0, 0]]}}, "notes_on_the_results": {"notes": ["Through their 4 As and 2 O, Ba1 and Ba3 each share faces with 8 Ba, edges with 2 Ba, and corners with 14 Ba (Ba–O/As–Ba 109 to 180°). Through its 2 As and 2 O, Ba2 shares edges with 5 Ba, and corners with 12 Ba (Ba–As–Ba 90 to 153°). Through its 4 As and 2 O, Ba4 shares faces with 4 Ba, edges with 6 Ba, and corners with 16 Ba (Ba–O/As–Ba 90 to 180°).", "Another structure of this formula, one from OQMD in space group Ima2, lies 10 meV per atom below the crystal. That structure has a formation energy of −2.013 eV per atom and 31.8 Å³ per atom, and is listed with 18 atoms in its primitive cell. On its own mesh of k-points, that structure's gap is 1.4 eV in r²SCAN+rVV10.", "No moments survive from a start with parallel spins.", "The band gap is indirect, from a point near k = (0.37, 0, 0) to Γ. At their nearest, the two edges' k-points lie 0.23 Å⁻¹ apart. The least direct gap lies at Γ. Here k is in the reciprocal axes of the conventional cell.", "At its size, the gap in r²SCAN+rVV10 is typically 20 to 40% too narrow, by our tests, and can be under half the real one."], "on_the_method": {"known_error": "On compounds with a large volume per atom in our tests, it missed measured formation enthalpies by 0.06 eV per atom and volumes by 1.7% on average. Its competing phases and elements may have used any of our builds. Put on one zero, their energies agreed within 0.13 meV per atom in nine of ten, but about one magnetic run in fifty ended in another state."}}, "run_times": {"relaxation_and_ground_state": ["The learned potential PET-MAD, first guess at the structure, which DFT may not use (18 atoms): 13 s on 4 vCPUs (Intel Xeon).", "r²SCAN+rVV10 single point, 2 runs (18 atoms): 12 s (32 k-points, spin-polarised) and 13 s (75 k-points) on 16 vCPUs (AMD EPYC).", "r²SCAN+rVV10 relaxation (18 atoms, 32 k-points, 6 steps): 17 s on 16 vCPUs (AMD EPYC).", "r²SCAN+rVV10 single point with band energies, 2 runs (18 atoms, 45 k-points): 16 s (bands at 31 k-points) and 23 s (bands at 75 k-points) on 16 vCPUs (AMD EPYC).", "Together these used 22 vCPU-minutes."]}}